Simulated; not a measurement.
{"material": "amorphous SiO₂/largely crystalline HfO₂ with an oxide layer of 50% Ca and 50% Sm", "family": "dipole layers between amorphous silica and largely crystalline hafnia", "design": {"dopant": "Sm", "codopant": "Ca", "share": 50}, "added_cations_1e14_per_cm2": {"Ca": 3.63, "Sm": 3.63}, "method": "Learned potentials made this structure. NEP89 quenched the two films, and PET-MAD relaxed them, and then, with every mass set to 25 u, melted the middle of the stack at 5000 K, held it at 3200 K for 4.5 ps, cooled it to 1400 K in 9 ps and then to 100 K, and relaxed it. r²SCAN in our DFT code at 500 eV (PAW, Γ point, dipole correction) then relaxed it for up to 12 steps, towards 0.12 eV/Å. Atoms tagged 0 stayed where the potentials put them, and those tagged 2 moved as one body. The undoped stacks' and crystalline oxides' values were calculated beforehand in our DFT code, with the same PAW files. A threshold shift is the vacuum step of a blank, which is the same stack with a layer of HfO₂, less this stack's. The learned potential is poor for open 4f shells, so it melted Y in place of Sm, and only the DFT relaxation tells the two apart. There Sm is trivalent, with its 4f electrons held in the core, so their levels are left out of the gap.", "check_against_measurements": "This method missed its check: for six elements, differences between mean shifts were 0.32 V off, where 0.25 was allowed and predicting no change gives 0.44. That supports a large change's direction, and not its size. The other quantities are unchecked. No measured shift was compared for Ca. No measured shift was compared for Sm.", "limits": "There is no silicon channel, gate metal or fixed charge, and the layer was put at the interface by hand. The potentials have no explicit long-range electrostatics. PET-MAD's energies favour large dipoles more than r²SCAN's do, so it probably exaggerates differences between layers. The slab's free faces can set its gap. The melt's height is fixed by an assumed volume for each oxide, which the added thickness mostly repeats.", "note": "This is one small glass. Its step scatters from glass to glass by 0.6 to 1.2 V, depending on the layer, so only the mean of many is a prediction. A state's shares are as our DFT code divides it among the atoms, and another division would give other shares.", "caution": "Some of these results are doubtful; see the notes after them.", "zero_of_the_shifts": "The blank only adds HfO₂ to HfO₂, which should shift nothing, yet its vacuum step lies 0.26 ± 0.05 V from that of the stack with no layer, for an unknown cause. So the zero of these shifts is unsure by about that much, and those from the blank were mostly more negative than the measured ones.", "threshold_shift_of_all_cells_V": {"mean": -0.645, "standard_error": 0.078, "cells": 128, "mean_from_the_stack_with_no_layer": -0.38}, "r2SCAN": {"vacuum_step_hafnia_less_silica_eV": -0.914, "slab_gap_eV": 4.22, "highest_filled_state_shares": {"Si": 0.03, "O": 0.95, "Hf": 0.0, "Sm": 0.0, "Ca": 0.02}, "lowest_empty_state_shares": {"Si": 0.0, "O": 0.4, "Hf": 0.58, "Sm": 0.02, "Ca": 0.0}, "threshold_shift_V": -0.951, "largest_force_left_eV_per_angstrom": 1.126, "dopants": {"Ca": {"effective_coordination_number": 4.67, "oxygen_bond_angstrom": 2.317, "share_of_its_oxygens_on_Si": 0.89, "share_of_its_oxygens_on_Hf": 0.44}, "Sm": {"effective_coordination_number": 6.14, "oxygen_bond_angstrom": 2.354, "share_of_its_oxygens_on_Si": 0.5, "share_of_its_oxygens_on_Hf": 0.77}}, "Si_O_Si_bridges": 36, "oxygens_on_one_Si": 24, "O_O_bonds": 0}, "structure_from_the_learned_potentials": {"cell_angstrom": [10.5, 10.5, 29.0], "elements": "Si O O O O Si O Si O O O O O O O O Si O O O O Si Si O Si Si Si Si O O O O O O O O O Si O O O Si Si O O O Si O Si Si Si Si O O Si O O O O O O O Si Si O O Si Si O Si O O O O O O O Hf O O O O O O Hf Hf Hf Hf Hf Hf Hf O O Hf Hf Hf Hf Hf Hf Hf Hf Hf Hf O O O O O Hf O O O Hf O O Hf O O O O O O O O O O O O O Hf O O Hf O O O O O Hf O O O O O Sm O O Ca Sm Ca Ca O Sm O O O O O O O Sm Ca", "tags": "000001100110010111111111100010001000000110111110011101001001010011111110221112121112121112222121111112212212211121221112221222122211222211122112111111111111111111", "positions_angstrom": [[9.438, 1.567, 7.326], [3.667, 6.087, 7.486], [10.252, 8.343, 5.706], [7.912, 2.169, 7.479], [0.241, 3.894, 8.607], [6.862, 5.419, 14.091], [5.408, 4.592, 13.865], [0.986, 3.529, 7.234], [6.335, 0.138, 7.241], [8.62, 6.769, 16.393], [7.715, 10.066, 11.841], [3.45, 8.221, 9.009], [4.907, 9.695, 5.349], [1.585, 2.132, 10.818], [9.073, 8.654, 8.205], [1.199, 3.529, 13.141], [8.706, 5.128, 16.259], [5.313, 1.914, 14.534], [10.048, 4.788, 11.089], [6.157, 10.157, 15.674], [7.286, 4.726, 15.541], [6.268, 6.075, 10.582], [8.865, 1.511, 17.939], [9.864, 4.514, 15.303], [9.701, 4.725, 9.53], [6.342, 1.71, 7.596], [2.511, 9.424, 8.419], [1.383, 8.343, 5.909], [10.095, 0.507, 11.075], [2.467, 2.821, 7.356], [5.47, 8.047, 7.289], [5.261, 2.635, 6.78], [0.943, 1.991, 15.528], [9.355, 0.16, 6.546], [1.267, 4.969, 6.56], [10.402, 2.577, 6.47], [9.43, 6.233, 8.946], [3.481, 10.419, 5.761], [10.253, 1.352, 8.72], [1.775, 10.32, 9.544], [5.216, 6.266, 9.352], [2.72, 5.62, 6.239], [4.45, 3.199, 13.954], [8.353, 3.839, 9.308], [6.226, 2.158, 9.228], [1.034, 8.682, 14.831], [2.236, 3.288, 11.845], [7.583, 8.795, 5.96], [6.082, 9.27, 6.425], [5.028, 0.244, 14.627], [1.902, 7.445, 14.133], [8.972, 7.653, 9.529], [2.229, 6.995, 5.475], [9.816, 8.135, 10.757], [9.071, 9.065, 6.616], [2.196, 9.582, 5.19], [7.982, 2.214, 11.375], [1.453, 8.596, 7.515], [3.56, 4.339, 5.573], [7.464, 7.177, 10.255], [3.37, 10.364, 7.401], [5.433, 6.772, 11.781], [4.518, 7.212, 8.298], [3.714, 2.834, 6.259], [9.341, 1.089, 13.443], [6.445, 4.454, 10.765], [8.74, 0.754, 11.926], [7.21, 3.108, 10.157], [3.641, 2.754, 12.629], [0.704, 0.998, 10.021], [2.624, 4.601, 11.074], [3.457, 1.497, 5.33], [0.271, 9.78, 21.783], [3.776, 2.006, 21.991], [2.655, 7.151, 17.078], [1.125, 10.349, 16.716], [5.641, 0.505, 19.263], [7.274, 0.534, 23.372], [1.647, 3.849, 17.45], [7.27, 9.78, 21.785], [7.059, 5.971, 19.249], [4.72, 4.757, 17.654], [3.604, 1.939, 18.251], [5.522, 6.941, 23.803], [7.316, 4.048, 19.459], [3.774, 0.533, 23.371], [10.059, 10.486, 15.104], [7.12, 9.735, 19.684], [2.663, 9.108, 16.24], [2.022, 8.372, 22.268], [9.023, 3.125, 22.287], [9.021, 4.499, 23.757], [2.024, 1.684, 23.807], [1.309, 3.919, 15.164], [5.523, 8.371, 22.267], [1.866, 7.138, 18.872], [0.195, 9.788, 19.67], [1.699, 1.707, 17.436], [7.15, 8.333, 15.975], [3.755, 3.946, 19.194], [3.696, 10.42, 19.632], [7.272, 5.791, 23.382], [3.772, 5.791, 23.381], [5.514, 8.55, 20.163], [9.022, 6.94, 23.803], [5.521, 9.745, 23.734], [8.952, 8.574, 20.21], [2.02, 4.499, 23.756], [5.524, 3.123, 22.288], [7.354, 8.629, 18.004], [5.48, 7.313, 16.564], [1.968, 3.324, 20.104], [0.272, 5.79, 23.381], [3.341, 5.954, 19.498], [3.77, 4.531, 21.802], [0.273, 0.534, 23.371], [8.9, 0.796, 16.504], [7.52, 2.412, 18.088], [1.784, 5.945, 14.817], [0.271, 4.532, 21.801], [5.522, 4.499, 23.756], [7.273, 4.533, 21.801], [2.025, 8.666, 20.189], [0.273, 2.009, 21.992], [9.025, 9.744, 23.736], [2.021, 6.94, 23.801], [1.717, 0.582, 19.309], [3.773, 7.254, 21.986], [0.272, 7.254, 21.984], [9.023, 8.37, 22.268], [0.339, 5.924, 19.22], [9.052, 3.402, 20.188], [2.024, 3.123, 22.287], [9.024, 1.683, 23.809], [7.272, 7.254, 21.985], [7.274, 2.009, 21.993], [8.889, 0.386, 19.148], [5.504, 3.387, 20.065], [0.289, 3.964, 19.28], [5.525, 1.683, 23.81], [2.024, 9.746, 23.736], [10.32, 2.22, 18.184], [0.254, 8.38, 18.305], [3.768, 9.779, 21.783], [5.219, 6.962, 18.635], [3.663, 0.207, 15.533], [6.636, 7.053, 14.288], [5.584, 1.567, 17.174], [8.953, 7.014, 18.584], [3.15, 6.616, 11.126], [9.4, 3.504, 12.871], [3.409, 3.71, 15.108], [4.01, 5.888, 15.767], [8.902, 4.684, 17.832], [3.627, 9.294, 18.08], [5.051, 9.957, 13.256], [1.63, 7.308, 12.579], [8.677, 9.125, 14.839], [3.403, 7.882, 14.646], [8.034, 5.284, 13.029], [6.471, 8.558, 12.574], [9.966, 6.669, 12.301]]}, "structure_after_r2SCAN": {"cell_angstrom": [10.5, 10.5, 29.0], "elements": "Si O O O O Si O Si O O O O O O O O Si O O O O Si Si O Si Si Si Si O O O O O O O O O Si O O O Si Si O O O Si O Si Si Si Si O O Si O O O O O O O Si Si O O Si Si O Si O O O O O O O Hf O O O O O O Hf Hf Hf Hf Hf Hf Hf O O Hf Hf Hf Hf Hf Hf Hf Hf Hf Hf O O O O O Hf O O O Hf O O Hf O O O O O O O O O O O O O Hf O O Hf O O O O O Hf O O O O O Sm O O Ca Sm Ca Ca O Sm O O O O O O O Sm Ca", "tags": "000001100110010111111111100010001000000110111110011101001001010011111110221112121112121112222121111112212212211121221112221222122211222211122112111111111111111111", "positions_angstrom": [[9.438, 1.567, 7.326], [3.667, 6.087, 7.486], [10.252, 8.343, 5.706], [7.912, 2.169, 7.479], [0.241, 3.894, 8.607], [6.748, 5.433, 13.875], [5.379, 4.531, 13.552], [0.986, 3.529, 7.234], [6.335, 0.138, 7.241], [8.27, 6.875, 16.144], [7.62, 10.261, 11.308], [3.45, 8.221, 9.009], [4.907, 9.695, 5.349], [1.596, 2.223, 10.634], [9.073, 8.654, 8.205], [1.06, 3.525, 12.975], [8.595, 5.26, 15.997], [5.266, 1.95, 14.227], [9.873, 4.594, 11.02], [6.163, 10.494, 15.746], [7.307, 4.605, 15.205], [6.201, 6.058, 10.512], [8.542, 1.662, 17.66], [9.857, 4.833, 15.07], [9.62, 4.684, 9.452], [6.342, 1.71, 7.596], [2.511, 9.424, 8.419], [1.383, 8.343, 5.909], [10.147, 0.558, 11.08], [2.467, 2.821, 7.356], [5.47, 8.047, 7.289], [5.261, 2.635, 6.78], [0.622, 2.231, 15.307], [9.355, 0.16, 6.546], [1.267, 4.969, 6.56], [10.402, 2.577, 6.47], [9.43, 6.233, 8.946], [3.481, 10.419, 5.761], [10.253, 1.352, 8.72], [1.775, 10.312, 9.543], [5.016, 6.208, 9.409], [2.72, 5.62, 6.239], [4.368, 3.209, 13.686], [8.215, 3.952, 9.103], [6.173, 2.161, 9.197], [0.797, 8.764, 14.498], [2.109, 3.399, 11.686], [7.583, 8.795, 5.96], [6.082, 9.27, 6.425], [5.153, 0.279, 14.503], [1.757, 7.648, 13.743], [8.812, 7.621, 9.485], [2.229, 6.995, 5.475], [9.326, 8.04, 10.926], [9.071, 9.065, 6.616], [2.196, 9.582, 5.19], [8.009, 2.348, 11.22], [1.453, 8.596, 7.515], [3.56, 4.339, 5.573], [7.258, 7.148, 9.874], [3.37, 10.364, 7.401], [5.56, 6.792, 11.78], [4.518, 7.212, 8.298], [3.714, 2.834, 6.259], [9.085, 1.11, 13.262], [6.388, 4.45, 10.708], [8.661, 0.842, 11.673], [7.166, 3.167, 10.033], [3.546, 2.844, 12.355], [0.728, 1.02, 9.986], [2.366, 4.82, 11.041], [3.457, 1.497, 5.33], [-0.225, 9.951, 21.535], [3.279, 2.177, 21.743], [2.295, 7.239, 16.643], [0.992, 10.492, 16.308], [5.247, 0.656, 18.966], [6.778, 0.705, 23.124], [1.626, 3.945, 17.156], [6.774, 9.95, 21.537], [6.673, 6.025, 18.988], [4.523, 4.888, 17.352], [3.203, 1.944, 18.007], [5.026, 7.111, 23.555], [6.765, 4.115, 19.186], [3.277, 0.703, 23.122], [9.813, 10.477, 14.848], [6.71, 9.898, 19.431], [2.526, 9.215, 15.916], [1.526, 8.542, 22.019], [8.527, 3.295, 22.039], [8.525, 4.669, 23.508], [1.528, 1.855, 23.559], [1.266, 4.06, 14.962], [5.026, 8.541, 22.019], [1.52, 7.385, 18.459], [-0.219, 9.912, 19.437], [1.306, 1.817, 17.222], [6.786, 8.47, 15.781], [3.235, 4.118, 18.714], [3.305, 10.558, 19.376], [6.776, 5.961, 23.134], [3.276, 5.962, 23.133], [5.058, 8.788, 19.934], [8.526, 7.11, 23.554], [5.025, 9.916, 23.486], [8.519, 8.774, 19.976], [1.524, 4.669, 23.508], [5.027, 3.293, 22.04], [6.97, 8.694, 17.805], [4.964, 7.864, 16.322], [1.526, 3.469, 19.832], [-0.224, 5.961, 23.132], [2.9, 6.074, 19.128], [3.274, 4.701, 21.554], [-0.223, 0.705, 23.122], [8.78, 0.849, 16.285], [7.196, 2.571, 17.747], [1.712, 6.067, 14.26], [-0.225, 4.703, 21.553], [5.026, 4.67, 23.508], [6.777, 4.703, 21.553], [1.505, 8.762, 19.961], [-0.224, 2.18, 21.744], [8.529, 9.914, 23.487], [1.525, 7.111, 23.553], [1.286, 0.684, 19.046], [3.276, 7.425, 21.738], [-0.225, 7.424, 21.736], [8.526, 8.54, 22.02], [0.122, 6.07, 18.946], [8.531, 3.57, 19.955], [1.528, 3.294, 22.039], [8.527, 1.853, 23.561], [6.776, 7.424, 21.736], [6.778, 2.179, 21.745], [8.48, 0.558, 18.879], [4.97, 3.513, 19.776], [-0.206, 4.15, 19.182], [5.029, 1.854, 23.562], [1.527, 9.916, 23.488], [9.963, 2.438, 17.966], [-0.14, 8.586, 17.979], [3.272, 9.95, 21.534], [4.82, 7.134, 18.402], [3.707, 0.215, 15.271], [6.228, 6.894, 14.366], [5.204, 1.783, 16.925], [8.611, 7.092, 18.394], [3.302, 6.731, 11.126], [9.215, 3.511, 12.941], [3.337, 3.747, 14.836], [4.008, 6.11, 15.253], [8.752, 4.808, 17.559], [3.098, 9.28, 17.938], [5.492, 9.797, 13.316], [1.556, 7.619, 12.172], [8.352, 9.132, 14.444], [3.224, 8.113, 14.251], [7.968, 5.6, 12.852], [7.093, 8.488, 12.387], [10.161, 6.422, 12.164]]}, "notes_on_the_results": {"known_limit": "Where our DFT code holds a lanthanide's 4f shell in the core, it uses pslibrary's PAW files with an added f projector. That projector was set by agreement with VASP, so a repeat in VASP isn't wholly independent. "}, "run_times": ["melt and quench of 2 cells with the learned potential PET-MAD, 64 runs (162 atoms): 2,143 to 5,808 s each on 4 vCPUs (AMD EPYC, Intel Xeon).", "r²SCAN relaxation in our DFT code, 128 runs (162 atoms): 126 to 911 s each on 16 vCPUs (AMD EPYC, Intel Xeon).", "HSE06 single point in our DFT code, 4 runs (162 atoms): 661 to 1,191 s each on 16 vCPUs (AMD EPYC, Intel Xeon)."]}